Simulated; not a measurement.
{"formula": "ZrO2", "space_group": "P4_2/nmc", "property": "a dopant's or impurity's charge states, levels and formation energy", "of": {"defect": "interstitial Mo"}, "series": ["Guests between the atoms in ZrO2 (P4_2/nmc)", "Mo between the atoms in different crystals"], "results": {"r²SCAN": {"method": {"name": "r²SCAN supercell at one k-point, searched from several starting structures in PBEsol, corrected for its size, and set against HSE06's band edges, with the energies of the states that are stable or nearly so from a larger supercell of 144 atoms", "program": "VASP 6.6.1 for the supercells and the alignment of the band edges, and our DFT code for the host's permittivities, gap in HSE06 and competing phases, with our own scripts for the search, the relaxations and the size correction", "known_error": "As it's run here, against 10 measured levels of interstitials (all in Si or Ge), this method was 0.08 eV off on average, or 7% of the gap (18% at worst), where guessing mid-gap is 27% off. Any that it didn't find in the gap (2) count as at its edge. That passed our mark. As it's run here, against 33 measured levels of 4d and 5d metals on a site (21 in Si or Ge), this method was 0.18 eV off on average, or 14% of the gap (35% at worst), and mostly too high, where guessing mid-gap is 26% off. Any that it didn't find in the gap (5) count as at its edge. That passed our mark. The tests of the method as it's run here weren't blind: the calculation, and our rules for which values count, were refined after results on those cases had been seen, though nothing was fitted to them. Formation energies were checked only for 8 interstitial 3d metals in Si, and were 0.43 eV (16%) from measured ones on average, and mostly too low.", "formation_energies": "They are VASP's, all lowered by 0.11 eV, which is our DFT code's difference from it on single points at a charge of +2, each with its own elements. That is because VASP's PAW files here are lighter. At a charge of +6 the shifted energy still lies about 0.20 eV above our DFT code's."}, "values": {"host_band_gap_in_HSE06_eV": 5.71, "stable_charges": null, "transition_levels": [{"charges": "+6/+5", "above_valence_band_eV": null, "below_conduction_band_eV": null}, {"charges": "+5/+3", "above_valence_band_eV": null, "below_conduction_band_eV": null}, {"charges": "+3/+2", "above_valence_band_eV": null, "below_conduction_band_eV": null}, {"charges": "+2/+1", "above_valence_band_eV": null, "below_conduction_band_eV": null}], "formation_energy_with_fermi_level_at_valence_band_top_eV": {"+6": -13.22, "+5": null, "+4": -8.49, "+3": null, "+2": -3.45, "+1": null}, "formation_energy_with_fermi_level_in_mid_gap_eV": null, "growth_for_these_energies": {"favours_the_defect": "most", "chemical_potentials_from_elements_at_0_K_eV": {"Mo": 0.0}, "in_equilibrium_with": ["elemental Mo"]}, "unpaired_electrons": {"+6": 0, "+5": 1, "+3": 1, "+2": 0}}, "bader_charges": {"method": "Bader's partition of r²SCAN's density in our DFT code, on VASP's structures and spins, in units of e. They are usually much smaller than formal charges.", "by_the_cell's_charge": {"+5": {"guest": 2.4, "nearest_neighbours": [{"element": "O", "count": 8, "mean_charge": -1.24, "in_the_perfect_crystal": -1.35}]}, "+3": {"guest": 1.82, "nearest_neighbours": [{"element": "O", "count": 8, "mean_charge": -1.31, "in_the_perfect_crystal": -1.35}]}, "+2": {"guest": 1.53, "nearest_neighbours": [{"element": "O", "count": 8, "mean_charge": -1.33, "in_the_perfect_crystal": -1.35}]}}}, "second_code": {"method": "Our DFT code repeated the stable states in r²SCAN as single points on VASP's structures and spins, with its own PAW files and its own energies of the elements. It then searched each for a lower electronic state, with the spin free and the atoms held. The structures, the band edges, any change in a larger supercell and any hydrogen-like estimate are taken from the first calculation, so those aren't checked.", "search_by_charge": {"+6": "It found no state more than 0.05 eV lower.", "+5": "It found no state more than 0.05 eV lower.", "+3": "It found no state more than 0.05 eV lower.", "+2": "It found no state more than 0.05 eV lower."}}}, "HSE06": {"method": {"name": "HSE06 supercell at one k-point, with the atoms relaxed from where r²SCAN left them after a search in PBEsol, and corrected for its size, with r²SCAN's changes of energy in a larger supercell of 144 atoms", "program": "Our DFT code, after the semilocal runs in VASP 6.6.1, with our own scripts for the search, the relaxations and the size correction", "known_error": "As it's run here, against 9 measured levels of interstitials (all in Si or Ge), this method was 0.13 eV off on average, or 12% of the gap (28% at worst), where guessing mid-gap is 26% off. Any that it didn't find in the gap (2) count as at its edge. That missed our pass mark, since it lacked over a fifth of the levels. It gave no value for 1 more. As it's run here, against 33 measured levels of 4d and 5d metals on a site (21 in Si or Ge), this method was 0.12 eV off on average, or 10% of the gap (32% at worst), and mostly too high, where guessing mid-gap is 26% off. Any that it didn't find in the gap (6) count as at its edge. That passed our mark. The tests of the method as it's run here weren't blind: the calculation, and our rules for which values count, were refined after results on those cases had been seen, though nothing was fitted to them."}, "values": {"host_band_gap_eV": 5.71, "stable_charges": null, "transition_levels": [{"charges": "+6/+5", "above_valence_band_eV": null, "below_conduction_band_eV": null}, {"charges": "+5/+4", "above_valence_band_eV": null, "below_conduction_band_eV": null}, {"charges": "+4/+3", "above_valence_band_eV": null, "below_conduction_band_eV": null}, {"charges": "+3/+2", "above_valence_band_eV": null, "below_conduction_band_eV": null}, {"charges": "+2/+1", "above_valence_band_eV": null, "below_conduction_band_eV": null}, {"charges": "+1/0", "above_valence_band_eV": null, "below_conduction_band_eV": null}]}}, "DD-RSH-CAM": {"method": {"name": "DD-RSH-CAM supercell at one k-point, with the atoms relaxed from where r²SCAN left them after a search in PBEsol, and corrected for its size, with r²SCAN's changes of energy in a larger supercell of 144 atoms", "program": "Our DFT code, after the semilocal runs in VASP 6.6.1, with our own scripts for the search, the relaxations and the size correction", "known_error": "As it's run here, against 9 measured levels of interstitials (all in Si or Ge), this method was 0.23 eV off on average, or 20% of the gap (54% at worst), and mostly too high, where guessing mid-gap is 26% off. Any that it didn't find in the gap (2) count as at its edge. That missed our pass mark, since it lacked over a fifth of the levels. It gave no value for 1 more. As it's run here, against 31 measured levels of 4d and 5d metals on a site (21 in Si or Ge), this method was 0.17 eV off on average, or 13% of the gap (32% at worst), and mostly too high, where guessing mid-gap is 25% off. Any that it didn't find in the gap (6) count as at its edge. That passed our mark. It gave no value for 2 more. The tests of the method as it's run here weren't blind: the calculation, and our rules for which values count, were refined after results on those cases had been seen, though nothing was fitted to them."}, "values": {"host_band_gap_eV": 6.64, "stable_charges": null, "transition_levels": [{"charges": "+6/+5", "above_valence_band_eV": null, "below_conduction_band_eV": null}, {"charges": "+5/+4", "above_valence_band_eV": null, "below_conduction_band_eV": null}, {"charges": "+4/+3", "above_valence_band_eV": null, "below_conduction_band_eV": null}, {"charges": "+3/+2", "above_valence_band_eV": null, "below_conduction_band_eV": null}, {"charges": "+2/+1", "above_valence_band_eV": null, "below_conduction_band_eV": null}, {"charges": "+1/0", "above_valence_band_eV": null, "below_conduction_band_eV": null}]}}}, "explaining_quantities": {"about": "These are for the first supercell, and the charges that came out stable, except those whose energy is only an estimate. Each functional relaxes from the last one's structure, and stops once it's predicted to gain under 8 meV more (16 in r²SCAN, after its first step), so distances may be a few hundredths of an Å off its own minimum, or still the last one's. One k-point can split bonds that should be equal, by as much as 6% for a soft centre in a narrow gap, and so a splitting of that size doesn't show a real distortion. A guest's move off its site may be false too. Orbitals are Kohn–Sham ones at the supercell's one k-point, which misses the band edges, and count from that functional's own valence-band top with no correction for the cell's charge, so they aren't transition levels. The nearest atoms needn't all be bonded.", "host_band_edges_on_r²SCAN's_structure_with_the_mean_potentials_aligned": {"r²SCAN": {"valence_band_top_eV": 0.0, "conduction_band_bottom_eV": 4.59}, "HSE06": {"valence_band_top_eV": -0.72, "conduction_band_bottom_eV": 4.99}}, "host_static_permittivity_in_r²SCAN_principal_values": [18.0, 76.2, 76.2], "r²SCAN": {"moments_and_shares": "within VASP's atomic spheres", "by_charge": {"+5": {"is_settled": false, "no_atom_moved_in_this_functional": true, "nearest_atoms_Å": {"O": [1.9, 1.91, 1.91, 1.93, 2.28, 2.29, 2.31, 2.32]}, "largest_move_of_a_host_atom_Å": 0.37, "the_cell's_moment_μB": 1, "moment_on_the_guest_μB": 0.64, "highest_filled_orbital": {"eV": 1.18, "percent_on_the_guest": 55}, "lowest_empty_orbital": {"eV": 2.15, "percent_on_the_guest": 59}}, "+3": {"is_settled": false, "nearest_atoms_Å": {"O": [2.09, 2.09, 2.09, 2.09, 2.24, 2.24, 2.24, 2.24]}, "largest_move_of_a_host_atom_Å": 0.27, "the_cell's_moment_μB": 1, "moment_on_the_guest_μB": 0.67, "highest_filled_orbital": {"eV": 1.5, "percent_on_the_guest": 56}, "lowest_empty_orbital": {"eV": 2.43, "percent_on_the_guest": 58}}, "+2": {"is_settled": false, "nearest_atoms_Å": {"O": [2.12, 2.12, 2.12, 2.12, 2.25, 2.25, 2.25, 2.26]}, "largest_move_of_a_host_atom_Å": 0.18, "the_cell's_moment_μB": 0, "highest_filled_orbital": {"eV": 1.64, "percent_on_the_guest": 57}, "lowest_empty_orbital": {"eV": 4.75, "percent_on_the_guest": 32}}}}, "HSE06": {"moments_and_shares": "Hirshfeld's and Voronoi's, in our DFT code", "by_charge": {"+5": {"is_settled": false, "nearest_atoms_Å": {"O": [1.88, 1.89, 1.89, 1.9, 2.29, 2.3, 2.32, 2.33]}, "largest_move_of_a_host_atom_Å": 0.37, "the_cell's_moment_μB": 1, "moment_on_the_guest_μB": 0.61, "highest_filled_orbital": {"eV": 1.28, "percent_on_the_guest": 44}, "lowest_empty_orbital": {"eV": 3.48, "percent_on_the_guest": 47}}, "+4": {"is_settled": false, "nearest_atoms_Å": {"O": [2.09, 2.09, 2.09, 2.1, 2.12, 2.12, 2.12, 2.12]}, "largest_move_of_a_host_atom_Å": 0.42, "the_cell's_moment_μB": 0, "highest_filled_orbital": {"eV": 1.5, "percent_on_the_guest": 46}, "lowest_empty_orbital": {"eV": 3.98, "percent_on_the_guest": 49}}, "+3": {"is_settled": false, "nearest_atoms_Å": {"O": [2.08, 2.08, 2.08, 2.08, 2.24, 2.24, 2.24, 2.24]}, "largest_move_of_a_host_atom_Å": 0.28, "the_cell's_moment_μB": 1, "moment_on_the_guest_μB": 0.64, "highest_filled_orbital": {"eV": 1.73, "percent_on_the_guest": 46}, "lowest_empty_orbital": {"eV": 3.7, "percent_on_the_guest": 44}}, "+2": {"is_settled": false, "nearest_atoms_Å": {"O": [2.11, 2.11, 2.11, 2.11, 2.25, 2.25, 2.25, 2.26]}, "largest_move_of_a_host_atom_Å": 0.18, "the_cell's_moment_μB": 0, "highest_filled_orbital": {"eV": 2.0, "percent_on_the_guest": 47}, "lowest_empty_orbital": {"eV": 5.96, "percent_on_the_guest": 6}}}}, "DD-RSH-CAM": {"moments_and_shares": "Hirshfeld's and Voronoi's, in our DFT code", "by_charge": {"+5": {"is_settled": false, "nearest_atoms_Å": {"O": [1.87, 1.88, 1.88, 1.89, 2.3, 2.31, 2.33, 2.34]}, "largest_move_of_a_host_atom_Å": 0.37, "the_cell's_moment_μB": 1, "moment_on_the_guest_μB": 0.64, "highest_filled_orbital": {"eV": 1.25, "percent_on_the_guest": 45}, "lowest_empty_orbital": {"eV": 4.36, "percent_on_the_guest": 47}}, "+4": {"is_settled": false, "nearest_atoms_Å": {"O": [2.09, 2.09, 2.09, 2.1, 2.11, 2.11, 2.11, 2.11]}, "largest_move_of_a_host_atom_Å": 0.42, "the_cell's_moment_μB": 0, "highest_filled_orbital": {"eV": 1.61, "percent_on_the_guest": 47}, "lowest_empty_orbital": {"eV": 4.98, "percent_on_the_guest": 49}}, "+3": {"is_settled": false, "nearest_atoms_Å": {"O": [2.07, 2.07, 2.07, 2.07, 2.24, 2.24, 2.24, 2.24]}, "largest_move_of_a_host_atom_Å": 0.28, "the_cell's_moment_μB": 1, "moment_on_the_guest_μB": 0.67, "highest_filled_orbital": {"eV": 1.94, "percent_on_the_guest": 47}, "lowest_empty_orbital": {"eV": 4.7, "percent_on_the_guest": 44}}, "+2": {"is_settled": false, "nearest_atoms_Å": {"O": [2.1, 2.1, 2.1, 2.1, 2.26, 2.26, 2.26, 2.26]}, "largest_move_of_a_host_atom_Å": 0.18, "the_cell's_moment_μB": 0, "highest_filled_orbital": {"eV": 2.13, "percent_on_the_guest": 49}, "lowest_empty_orbital": {"eV": 6.9}}}}}, "structure": {"host": {"relaxed_in": "r²SCAN", "relaxed_by": "our DFT code", "origin_choice": 2, "cell": {"a": 3.601, "c": 5.227}, "sites": [["Zr", "2a", 0.75, 0.25, 0.75], ["O", "4d", 0.25, 0.25, 0.0532]], "starting_structure": "a calculated one from the Materials Project"}, "defect_in_r²SCAN": {"supercell_vectors_Å": [[3.601, 7.202, -5.227], [3.601, 7.202, 5.227], [7.202, -3.601, -5.227]], "the_16_nearest_atoms_from_the_guest_by_charge_Å": {"+6, not settled": [["O", 0.1, -1.66, 0.79], ["O", -1.68, 0.07, -0.76], ["O", 1.66, 0.1, -0.86], ["O", 0.03, 1.66, 0.87], ["O", -0.01, -1.52, -1.62], ["O", -1.57, -0.15, 1.65], ["O", 1.74, 0.01, 1.58], ["O", -0.1, 1.76, -1.58], ["Zr", -2.0, -1.98, 0.11], ["Zr", 2.18, -1.88, 0.03], ["Zr", -1.93, 2.16, -0.08], ["Zr", 2.05, 2.11, 0.06], ["Zr", 0.1, 0.11, -2.96], ["Zr", 0.08, 0.08, 2.97], ["O", -1.78, 0.03, -3.65], ["O", -3.45, -1.66, -1.42]], "+5, not settled": [["O", 0.17, -1.69, 0.85], ["O", -1.72, 0.14, -0.83], ["O", -0.1, 1.66, 0.95], ["O", 1.67, -0.06, -0.96], ["O", -0.17, -1.62, -1.59], ["O", -1.61, -0.24, 1.61], ["O", 1.74, 0.13, 1.51], ["O", 0.05, 1.75, -1.52], ["Zr", -1.93, -1.97, 0.04], ["Zr", 1.98, 2.03, 0.02], ["Zr", 0.1, 0.05, -2.9], ["Zr", -1.97, 2.14, -0.08], ["Zr", 2.15, -1.95, 0.0], ["Zr", 0.05, 0.05, 2.91], ["O", -1.78, 0.03, -3.66], ["O", 0.1, -1.82, 3.68]], "+3, not settled": [["O", -1.83, -0.01, -1.01], ["O", 0.01, -1.83, 1.01], ["O", 1.83, 0.0, -1.01], ["O", -0.01, 1.83, 1.01], ["O", -0.01, 1.66, -1.5], ["O", 0.01, -1.66, -1.5], ["O", -1.66, -0.01, 1.5], ["O", 1.66, 0.01, 1.5], ["Zr", -1.95, 1.93, 0.0], ["Zr", 1.95, -1.93, 0.0], ["Zr", 1.93, 1.95, 0.0], ["Zr", -1.93, -1.95, 0.0], ["Zr", 0.0, 0.0, 2.89], ["Zr", 0.0, 0.0, -2.89], ["O", -0.02, 1.86, 3.72], ["O", 0.02, -1.86, 3.72]], "+2, not settled": [["O", -1.82, 0.0, -1.07], ["O", 1.83, 0.0, -1.07], ["O", 0.0, 1.82, 1.08], ["O", 0.0, -1.83, 1.07], ["O", 0.0, 1.72, -1.45], ["O", -1.72, -0.01, 1.45], ["O", 1.72, 0.01, 1.46], ["O", 0.01, -1.72, -1.46], ["Zr", 1.92, 1.93, 0.0], ["Zr", -1.93, 1.92, 0.0], ["Zr", 1.93, -1.92, 0.0], ["Zr", -1.92, -1.93, 0.0], ["Zr", 0.0, 0.0, 2.78], ["Zr", 0.0, 0.0, -2.78], ["O", 0.02, -1.84, 3.73], ["O", 1.84, 0.02, -3.73]]}}}, "notes": {"on all the methods": ["Charges from +6 to +2 were calculated, in a supercell of 60 atoms whose images lie 9.6 Å apart. There, at one mean-value k-point, away from Γ, VASP relaxed 54 defect structures with PBEsol, and then, with r²SCAN, the best at each charge that the defect held. A relaxation stops, often at its first step in the second functional, once it is predicted to gain under 4 meV more in the first or 8 meV in the second (16 after its first step), and that gain is counted. One that runs out of steps may have up to 50 meV left. The size correction (after Kumagai and Oba) uses a static permittivity of 18 to 76 by axis. Of the structures in PBEsol, 36 began from random places, at charges of +6, +5, +4, +3 and +2, and six of these came to no usable end. Where PBEsol left other forms near the best there, the lowest few were relaxed in r²SCAN too. That stage found no clearly lower state that is counted. Since the first supercell's size can decide between close structures, two more of them, at a charge of +5, were relaxed in r²SCAN in a larger one too. For the charge +5 such a structure lies 0.12 eV (2% of HSE06's gap) below the earlier choice there, and 0.13 eV above it in the first supercell. It takes that one's place in both cells. A structure that was replaced didn't go on to the hybrids, in which it could be the lower.", "Only its likeliest places and some random ones were calculated, so a lower one may have been missed.", "A guest that takes a host atom's site, and leaves that atom between the others, can count as this defect too, but the search often misses such forms. The values aren't compared with those of the two as separate defects, which may cost less.", "Only the nearest neighbours are listed, so longer bonds may be left out.", "Every value leaves out spin–orbit coupling, which in r²SCAN hardly changes the host's gap.", "The host was relaxed with its symmetry kept. On a coarser k-mesh that both codes took, VASP's gap with the supercell's PAW files differs from our DFT code's in HSE06 by +0.002 eV (+0.0%), and in DD-RSH-CAM by +0.007 eV (+0.1%).", "DD-RSH-CAM's share of exact exchange comes from the electronic permittivity in r²SCAN, and wasn't made self-consistent. Fitted to the screening in the random-phase approximation on r²SCAN's bands, its inverse range is 1.49 Å⁻¹.", "The search can still miss a lower structure. In 91 settled defects of a random sample, twelve further random starting structures at each charge that they held lowered the least energy at some Fermi level by over 0.1 eV in 11, in r²SCAN's first supercell. The median of those falls was 0.4 eV (17% of the gap), and the largest 1.9 eV. Counting unstable charges too, 27 of 424 states fell by over 0.1 eV. This record's values include no such further random structures.", "To scale any error here, 0.1 eV is 1.8% of this crystal's gap in HSE06. The tests and other runs of ours that the methods' notes cite mostly used earlier builds of the programs."], "on r²SCAN": ["Aligned by the mean electrostatic potential, HSE06's valence-band top lies 0.72 eV below r²SCAN's, and its conduction-band bottom 0.40 eV above r²SCAN's, whose gap is 4.59 eV with the supercell's settings. Unless it is said below, a deep level stays put while those edges move, so its depth changes by that edge's shift.", "With r²SCAN, VASP also relaxed the states that are stable or nearly so in a larger supercell, of 144 atoms whose images lie 12.7 Å apart, and corrected them likewise. That changed their energies by −1.11 eV at +6, −0.71 eV at +5, −0.06 eV at +4, −0.07 eV at +3 and 0.00 eV at +2. The results include those changes, while the structures and the relaxation that follows a capture are the first cell's. Any other charge takes the change of the nearest one that was repeated, or of that one's earlier structure where the larger cell chose another. Counting from the valence-band top, and with the structures that the larger cell chose, the first cell alone gave (+6/+5) at 1.75 eV; (+5/+4) at 1.93 eV; (+4/+3) at 2.41 eV; (+3/+2) at 2.58 eV; (+2/+1) not settled; (+1/0) not settled. Not all of that is settled. A still larger cell might move (+6/+5) and (+5/+3) by up to as much again, either way.", "The level (+2/+1) isn't settled: at a charge of +1, its electron might trap itself in so polar a crystal, and no distortion that would trap it was calculated. It isn't known whether the defect can turn negative.", "At a charge of +5, with one unpaired electron and 71% of the atoms' spin on one Mo, it has 8 O at 1.90 to 2.32 Å. At a charge of +2, it has 8 O at 2.12 to 2.26 Å.", "The following capture's numbers are only for information, and aren't settled, since the energy of one of its two charges isn't. At a charge of +3 the defect can capture an electron from the conduction-band bottom, which frees 3.06 eV. The atoms then move, by 2.0 amu^½ Å in mass-weighted distance, and give 0.75 eV to phonons, so the emission peaks at 2.31 eV. Of that relaxation, 0.36 eV is the correction for the cell's size, mostly for the ions' polarisation beyond it. The motion and its forces are only those within the cell. By the forces that set off that motion, the phonons' mean energy is 61 meV, and so the Huang–Rhys factor is 12. That makes the band 0.51 eV wide at half its height in the cold, and 0.56 eV at 300 K. The two states' parabolas cross 1.8 eV up, which is the classical barrier to capture without light. Any error in HSE06's gap passes into these energies.", "Where Mo has a partly filled d or f shell, its levels are less sure, since r²SCAN misplaces such a shell. At a charge of +5 the search's last stage found a form 0.8 eV lower in PBEsol. It isn't counted, since it moved atoms too far out for this cell, may have distorted the crystal as a whole, or didn't settle in r²SCAN, so such a state isn't ruled out, and the energy and levels at that charge may be off by as much. At a charge of +6 the correction for the cell's size is 4.2 eV. It takes the charge as a point, and hasn't been tested here at so high a charge, so what rests on that state is less sure than usual.", "These further numbers aren't settled. With a calculated band mass of 0.84 free-electron masses, a hydrogen-like model would bind the electron at a charge of +1 by roughly 0.021 eV.", "At a charge of +5 a lower form was found that couldn't be counted, so its energy and levels aren't settled. A form at a charge of +5, which couldn't be counted, may leave +3 unstable, so the energy and levels at +3 aren't settled. That charge may be the lowest in mid-gap, so the energy there isn't settled. Whether a charge more negative than +1 is stable isn't known, since that turns on an energy that this method can't give.", "These numbers aren't settled, and are only for information. The charges that came out stable are +6, +5, +3, +2, +1 and 0. A bound isn't a run's energy, but that of the next charge with a weakly bound carrier added. Counted from the valence-band top, the runs put the level (+6/+5) at 2.15 eV, the level (+5/+3) at 2.49 eV and the level (+3/+2) at 2.65 eV. In mid-gap the formation energy came out at 2.26 eV.", "With the Fermi level less than 2.20 eV above the valence-band top its energy is below zero, so it would form until it had pushed the Fermi level back.", "The size correction reaches 4.2 eV in the first supercell, so the energy at a charge of +6, +5, +4 and +3 is less sure. HSE06 often makes so wide a gap too narrow, by a few tenths of an eV or, in the widest, by over 2 eV, so levels may lie further from one edge or both than is given, and one just inside the true gap may be missed. The edges' error also passes into the formation energies of charged states, and of those with a shallow or localised carrier.", "The chemical potentials rest on energies at 0 K in r²SCAN, by our DFT code, of the elements, the host and any competing phases, each relaxed within its symmetry and searched for lower magnetic states in small cells. Those phases were picked from lists of known and predicted crystals by earlier calculations and learned potentials' estimates, so one may have been missed. Unmeasured cells that seem to be only the host with a little of the guest weren't counted."], "on HSE06": ["Our DFT code then relaxed the perfect cell and six of the defect's structures in HSE06, on the same lattice. The perfect cell's atoms moved by up to 0.02 Å, which gained 0.02 eV, and the defect's structures were given the same moves beforehand. The valence-band top and the gap of 5.71 eV are HSE06's by our DFT code for the crystal's own cell, whose atoms were relaxed likewise, but on a k-mesh and with its symmetry kept. That hardly changed the gap.", "The study in r²SCAN has these doubts. At a charge of +5 a lower form was found that couldn't be counted, so its energy and levels aren't settled. A form at a charge of +5, which couldn't be counted, may leave +3 unstable, so the energy and levels at +3 aren't settled. That charge may be the lowest in mid-gap, so the energy there isn't settled. Whether a charge more negative than +1 is stable isn't known, since that turns on an energy that this method can't give. The hybrid started only from its structures, so a level beside a charge of +5 and +3 isn't settled here either.", "This hybrid lacks a form that a semilocal search found. A form at a charge of +5, which couldn't be counted, may leave +4 unstable, so the energy and levels at +4 aren't settled.", "At each structure's end our DFT code searched for a lower electronic state, with the net spin free. The atoms were held in that search, so it can miss a state that is lower only once they have moved. For the states that count it found none more than 0.03 eV lower.", "With r²SCAN, VASP also relaxed the states that are stable or nearly so in a larger supercell, of 144 atoms whose images lie 12.7 Å apart, and corrected them likewise. That changed their energies by −1.11 eV at +6, −0.71 eV at +5, −0.06 eV at +4, −0.07 eV at +3 and 0.00 eV at +2. HSE06 wasn't run in that cell, and its energies at those charges are given the same changes. A still larger cell might move a level by up to as much again, either way. Any other charge takes the change of the nearest one that was repeated, or of that one's earlier structure where the larger cell chose another.", "As the Fermi level rises through the gap, the defect's charge seems to go from +6 to +5, then +4, then +3, then +2, then +1, then 0. (+6/+5) isn't settled, and came out 2.08 eV above the valence-band top and 3.63 eV below the conduction-band bottom. (+5/+4) isn't settled, and came out 2.43 eV above the valence-band top and 3.27 eV below the conduction-band bottom. (+4/+3) isn't settled, and came out 2.55 eV above the valence-band top and 3.16 eV below the conduction-band bottom. (+3/+2) isn't settled, and came out 2.68 eV above the valence-band top and 3.03 eV below the conduction-band bottom. (+2/+1) isn't settled: at a charge of +1, its electron might trap itself in so polar a crystal, and no distortion that would trap it was calculated. (+1/0) isn't settled: at a charge of +1, its electron might trap itself in so polar a crystal, and no distortion that would trap it was calculated. It isn't known whether the defect can turn negative.", "Counting from the valence-band top, the study from r²SCAN's energies, in the same gap, has (+6/+5) at 2.15 eV; (+5/+3) at 2.49 eV; (+3/+2) at 2.65 eV; (+2/+1) not settled; (+1/0) not settled. Not all of that study's levels are settled.", "At a charge of +4, it has 8 O at 2.09 to 2.12 Å. At a charge of +5, with one unpaired electron and 61% of the atoms' spin on one Mo, it has 5 O at 1.88 to 2.29 Å. At a charge of +2, it has 8 O at 2.11 to 2.26 Å.", "The defect's own relaxation in HSE06 gained 0.06 eV at +6, 0.04 eV at +5, 0.02 eV at +4, 0.02 eV at +3 and 0.01 eV at +2.", "The following capture's numbers are only for information, and aren't settled, since its level isn't. At a charge of +3 the defect can capture an electron from the conduction-band bottom, which frees 3.03 eV. The atoms then move, by 2.0 amu^½ Å in mass-weighted distance, and give 0.85 eV to phonons, so the emission peaks at 2.18 eV. Of that relaxation, 0.37 eV is the correction for the cell's size, mostly for the ions' polarisation beyond it. The motion and its forces are only those within the cell. By the forces that set off that motion, the phonons' mean energy is 65 meV, and so the Huang–Rhys factor is 13. That makes the band 0.55 eV wide at half its height in the cold, and 0.60 eV at 300 K. The two states' parabolas cross 1.4 eV up, which is the classical barrier to capture without light. Any error in HSE06's gap passes into these energies.", "Where Mo has a partly filled d or f shell, its levels are less sure, since its starting structures and spins come from semilocal functionals, and a hybrid too can misplace such a shell. At a charge of +5 the search's last stage found a form 0.8 eV lower in PBEsol. It isn't counted, since it moved atoms too far out for this cell, may have distorted the crystal as a whole, or didn't settle in r²SCAN, so such a state isn't ruled out, and the energy and levels at that charge may be off by as much. At a charge of +6 the correction for the cell's size is 2.0 eV. It takes the charge as a point, and hasn't been tested here at so high a charge, so what rests on that state is less sure than usual.", "HSE06 often makes so wide a gap too narrow, by a few tenths of an eV or, in the widest, by over 2 eV, so levels may lie further from one edge or both than is given, and one just inside the true gap may be missed."], "on DD-RSH-CAM": ["Our DFT code then relaxed the perfect cell and six of the defect's structures in DD-RSH-CAM, on the same lattice. The perfect cell's atoms moved by up to 0.03 Å, which gained 0.08 eV, and the defect's structures were given the same moves beforehand. The valence-band top and the gap of 6.64 eV are DD-RSH-CAM's by our DFT code for the crystal's own cell, whose atoms were relaxed likewise, but on a k-mesh and with its symmetry kept. That widened the gap by 0.03 eV. DD-RSH-CAM's share of exact exchange falls from 100% at short range to 20% at long range, which is the inverse of the crystal's electronic permittivity, and is half way between at 0.3 Å. Where a band edge is made of d levels whose shell isn't full, DD-RSH-CAM's gap can be far too wide: by 1 to 3 eV in the monoxides from MnO to NiO (Liu et al., 2020, J. Phys.: Condens. Matter 32, 015502). In our tests it is 0.7 eV too wide in TiO₂, whose shell is empty, and in LiCoO₂, whose cobalt has no moment, it is 6.5 eV where HSE06 gives 4.2.", "The study in r²SCAN has these doubts. At a charge of +5 a lower form was found that couldn't be counted, so its energy and levels aren't settled. A form at a charge of +5, which couldn't be counted, may leave +3 unstable, so the energy and levels at +3 aren't settled. That charge may be the lowest in mid-gap, so the energy there isn't settled. Whether a charge more negative than +1 is stable isn't known, since that turns on an energy that this method can't give. The hybrid started only from its structures, so a level beside a charge of +5 and +3 isn't settled here either.", "This hybrid lacks a form that a semilocal search found. A form at a charge of +5, which couldn't be counted, may leave +4 unstable, so the energy and levels at +4 aren't settled.", "At each structure's end our DFT code searched for a lower electronic state, with the net spin free. The atoms were held in that search, so it can miss a state that is lower only once they have moved. For the states that count it found none more than 0.03 eV lower.", "With r²SCAN, VASP also relaxed the states that are stable or nearly so in a larger supercell, of 144 atoms whose images lie 12.7 Å apart, and corrected them likewise. That changed their energies by −1.11 eV at +6, −0.71 eV at +5, −0.06 eV at +4, −0.07 eV at +3 and 0.00 eV at +2. DD-RSH-CAM wasn't run in that cell, and its energies at those charges are given the same changes. A still larger cell might move a level by up to as much again, either way. Any other charge takes the change of the nearest one that was repeated, or of that one's earlier structure where the larger cell chose another.", "As the Fermi level rises through the gap, the defect's charge seems to go from +6 to +5, then +4, then +3, then +2, then +1, then 0. (+6/+5) isn't settled, and came out 2.65 eV above the valence-band top and 3.98 eV below the conduction-band bottom. (+5/+4) isn't settled, and came out 2.93 eV above the valence-band top and 3.71 eV below the conduction-band bottom. (+4/+3) isn't settled, and came out 3.11 eV above the valence-band top and 3.53 eV below the conduction-band bottom. (+3/+2) isn't settled, and came out 3.30 eV above the valence-band top and 3.34 eV below the conduction-band bottom. (+2/+1) isn't settled: at a charge of +1, its electron might trap itself in so polar a crystal, and no distortion that would trap it was calculated. (+1/0) isn't settled: at a charge of +1, its electron might trap itself in so polar a crystal, and no distortion that would trap it was calculated. It isn't known whether the defect can turn negative.", "Counting from the valence-band top, the study from r²SCAN's energies, in HSE06's gap of 5.7 eV, has (+6/+5) at 2.15 eV; (+5/+3) at 2.49 eV; (+3/+2) at 2.65 eV; (+2/+1) not settled; (+1/0) not settled. That puts (+6/+5) 3.56 eV, (+5/+3) 3.22 eV and (+3/+2) 3.06 eV below HSE06's conduction-band bottom. Not all of that study's levels are settled.", "At a charge of +4, it has 8 O at 2.10 Å. At a charge of +5, with one unpaired electron and 64% of the atoms' spin on one Mo, it has 4 O at 1.88 Å. At a charge of +2, it has 8 O at 2.10 to 2.26 Å.", "The defect's own relaxation in DD-RSH-CAM gained 0.14 eV at +6, 0.09 eV at +5, 0.07 eV at +4, 0.04 eV at +3 and 0.02 eV at +2.", "The following capture's numbers are only for information, and aren't settled, since its level isn't. At a charge of +3 the defect can capture an electron from the conduction-band bottom, which frees 3.34 eV. The atoms then move, by 2.1 amu^½ Å in mass-weighted distance, and give 0.91 eV to phonons, so the emission peaks at 2.43 eV. Of that relaxation, 0.37 eV is the correction for the cell's size, mostly for the ions' polarisation beyond it. The motion and its forces are only those within the cell. By the forces that set off that motion, the phonons' mean energy is 67 meV, and so the Huang–Rhys factor is 14. That makes the band 0.58 eV wide at half its height in the cold, and 0.63 eV at 300 K. The two states' parabolas cross 1.6 eV up, which is the classical barrier to capture without light. Any error in DD-RSH-CAM's gap passes into these energies.", "Where Mo has a partly filled d or f shell, its levels are less sure, since its starting structures and spins come from semilocal functionals, and a hybrid too can misplace such a shell. At a charge of +5 the search's last stage found a form 0.8 eV lower in PBEsol. It isn't counted, since it moved atoms too far out for this cell, may have distorted the crystal as a whole, or didn't settle in r²SCAN, so such a state isn't ruled out, and the energy and levels at that charge may be off by as much. At a charge of +6 the correction for the cell's size is 2.0 eV. It takes the charge as a point, and hasn't been tested here at so high a charge, so what rests on that state is less sure than usual."]}, "run_times": ["HSE06 single point, with a search for lower states, in our DFT code, 2 runs (60 to 61 atoms): 186 to 213 s each on 8 vCPUs (AMD EPYC, Intel Xeon).", "HSE06 relaxation, with a search for lower states, in our DFT code, 7 runs (60 to 61 atoms): 112 to 1,284 s each on 8 vCPUs (AMD EPYC, Intel Xeon).", "HSE06 band edges of the host in our DFT code (6 atoms): 7 s on 16 vCPUs (AMD EPYC).", "HSE06 relaxation of the host's own cell in our DFT code (6 atoms): 18 s on 8 vCPUs (AMD EPYC).", "HSE06 band edges of the host in our DFT code (6 atoms): 16 s on 8 vCPUs (AMD EPYC).", "DD-RSH-CAM single point, with a search for lower states, in our DFT code, 2 runs (60 to 61 atoms): 179 to 276 s each on 8 vCPUs (AMD EPYC, Intel Xeon).", "DD-RSH-CAM relaxation, with a search for lower states, in our DFT code, 7 runs (60 to 61 atoms): 160 to 2,582 s each on 8 vCPUs (AMD EPYC, Intel Xeon).", "DD-RSH-CAM band edges of the host in our DFT code (6 atoms): 8 s on 16 vCPUs (AMD EPYC).", "DD-RSH-CAM relaxation of the host's own cell in our DFT code (6 atoms): 31 s on 8 vCPUs (Intel Xeon).", "DD-RSH-CAM band edges of the host in our DFT code (6 atoms): 13 s on 8 vCPUs (AMD EPYC).", "HSE06 single point of a reference in our DFT code (1 atoms): 21 s on 8 vCPUs (AMD EPYC).", "r²SCAN single point, with a search for lower states, in our DFT code, 5 runs (60 to 61 atoms): 42 to 117 s each on 8 vCPUs (Intel Xeon).", "r²SCAN single point of a reference in our DFT code (1 atoms): 4 s on 8 vCPUs (AMD EPYC).", "G₀W₀ of the host in our DFT code (6 atoms): 6 s on 16 vCPUs (AMD EPYC).", "G₀W₀ of a doped supercell in our DFT code, 3 runs (61 atoms): 39 to 47 s each on 16 vCPUs (AMD EPYC)."]}